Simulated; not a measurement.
{"formula": "LiO3", "space_group": "Imm2", "property": "piezoelectric response", "method": {"name": "r²SCAN, from the Berry phases and stresses of strained cells, the Born charges and the vibrations at Γ, at 0 K, with those charges from Berry phases, and with the electronic permittivity in HSE06, in its magnetic order and averaged over that order's domains", "program": "dft", "known_error": "In our tests of r²SCAN on three crystals like wurtzite, d₃₃ was 2 to 20% from the measured one, and a soft crystal's coefficients, or those whose electrons' and atoms' parts largely cancel, can be much further off; none of those tests was on a magnet."}, "notes": ["Perturbation theory here doesn't take r²SCAN with spin, so the electronic permittivity, on which k² and g rest in part, is HSE06's. In our tests HSE06's electronic permittivity was 5% below the measured one in MnO, and 7 to 25% below PBEsol+U's in four oxides.", "The coefficients are the independent ones of one structural domain, in Voigt's notation, with x along a and y in the plane of a and b. e is for a held strain, and d for a free crystal. Both change sign in the inverted crystal.", "The remaining notes are on the crystal's structure and ground state.", "r²SCAN can choose the wrong magnetic order, or give one to a crystal that really has none."], "caution": "Some of these results are doubtful; see the notes after them.", "structure": {"cell": {"a": 2.898, "b": 4.953, "c": 5.413}, "sites": [["Li", "2a", 0, 0, 0], ["O", "2a", 0, 0, 0.5024], ["O", "4d", 0, 0.2231, 0.6422]], "relaxed_in": "r²SCAN", "starting_structure": "a calculated one from the Open Quantum Materials Database"}, "values": {"largest_longitudinal_e_C_per_m2": 0.22, "largest_longitudinal_d_pC_per_N": 6.3, "largest_shear_d_pC_per_N": 15.9, "size_of_hydrostatic_d_pC_per_N": 1.0, "largest_longitudinal_g_mV_m_per_N": 82.1, "largest_thickness_coupling_k2_percent": 0.6, "largest_shear_thickness_coupling_k2_percent": 4.8, "largest_clamped_film_e31f_C_per_m2": 0.33, "largest_harvesting_figure_GPa": 1.5, "e_C_per_m2": {"e15": 0.12, "e24": -0.32, "e31": 0.12, "e32": 0.14, "e33": -0.1}, "d_pC_per_N": {"d15": 5.5, "d24": -15.9, "d31": 2.5, "d32": 1.0, "d33": -2.5}, "elastic_constants_GPa": {"C11": 59.6, "C12": 15.5, "C13": 19.8, "C22": 178, "C23": 30.1, "C33": 71.2, "C44": 20.3, "C55": 22.6, "C66": 20.3}}, "ground_state": {"method": "r²SCAN", "program": "dft", "energy_above_hull_meV_per_atom": 118, "magnetic_order": "antiferromagnetic"}, "notes_on_the_results": {"notes": ["The longitudinal e is largest in size along (x, y, z) = (0.00, 0.76, 0.65), at −0.22 C/m². Of that, −0.59 comes from the electrons with the atoms held, and +0.37 from the atoms' shifts, to which the vibration at 933 cm⁻¹ (99% O, by kinetic energy) gives +0.36.", "A plate's most nearly longitudinal thickness vibration has a coupling k² of up to 0.6%, with the plate's normal along (x, y, z) = (0.00, 0.46, 0.89). Along it, the static permittivity with the cell held is 6.5, and the stiffness against stretching is 76 GPa. A shear thickness vibration's k² is up to 4.8%, with the normal along b. Its motion is along (x, y, z) = (0.00, 0.00, 1.00), with an e of 0.32 C/m² in size and a stiffness at zero field of 20.3 GPa. The static permittivity along that normal is 11.4.", "In a film that its substrate holds in the plane, the transverse coefficient e₃₁,f, which is the charge on its faces for a stretch in the plane, is up to 0.33 C/m² in size, with the film's normal along (x, y, z) = (0.00, 0.76, 0.65). With that normal, e₃₁,f is +0.33 C/m² for a stretch along (x, y, z) = (0.00, −0.65, 0.76), against +0.14 for one across that. Of the +0.33, +1.01 comes from the electrons with the atoms held, and −0.68 from the atoms' shifts, to which the vibration at 933 cm⁻¹ (99% O, by kinetic energy) gives −0.52. The harvesting figure e₃₁,f²/ε is up to 1.5 GPa, with the normal along (x, y, z) = (0.00, 0.59, 0.81), where e₃₁,f is 0.31 C/m² in size and the film's relative permittivity is 7.5.", "In size, the largest longitudinal d is 6.3 pC/N, along (x, y, z) = (0.00, 0.77, 0.63). The largest voltage coefficient g of a plate with electrodes on its faces, which is d over the free crystal's permittivity, both along its normal, is 82.1 mV m/N, along (x, y, z) = (0.00, 0.63, 0.78). The largest shear coefficient of any cut is 15.9 pC/N in size, with the field along b, and the shear in a plane that contains the field. The hydrostatic coefficient, which is the polarisation that an equal pressure on all sides gives, is 1.0 pC/N in size. For a field along the polar axis, in whichever sense gives the larger result, the least of the three principal strain coefficients is −2.5 pC/N.", "The electrons' and the atoms' parts largely cancel, so e and the figures that follow from it are rough.", "For comparison, the crystal was relaxed again and calculated wholly in PBEsol. Its volume there is 2.0% smaller. Its gap on the k-mesh is then 0.55 eV. That gives a largest longitudinal e of 0.18 C/m² and d of 4.3 pC/N. That relaxation, and any run in PBEsol with phonons or Berry phases, count in this record's times, but not in its values.", "The remaining notes are on the crystal's structure and ground state.", "Where a spin is spread over several atoms, as here, the gap in r²SCAN was typically about half of HSE06's in our tests."]}, "run_times": {"this_property": ["r²SCAN finite-difference Γ-point phonons with their ground state (8 atoms, 180 k-points, spin-polarised): 38 s on 16 vCPUs (AMD EPYC).", "r²SCAN single point with Berry-phase polarisation, 22 runs (8 atoms, spin-polarised): from 6 s (8×8×8 k-mesh) to 20 s (9×9×9 k-mesh) on 16 vCPUs (AMD EPYC), summing to 3.6 min.", "HSE06 single point (8 atoms, 63 k-points, spin-polarised): 12 s on 16 vCPUs (AMD EPYC).", "HSE06 DFPT permittivity and Born charges with their ground state (8 atoms, 63 k-points, further k-points of its own for the field's response, spin-polarised): 63 s on 16 vCPUs (AMD EPYC).", "PBEsol single point, 2 runs (8 atoms, spin-polarised): 6 s (128 k-points) and 10 s (512 k-points) on 4 vCPUs (AMD EPYC).", "PBEsol relaxation (8 atoms, 243 k-points, spin-polarised, 9 steps): 9 s on 16 vCPUs (AMD EPYC).", "PBEsol single point with band energies (8 atoms, 512 k-points, bands at 399 k-points, spin-polarised): 12 s on 16 vCPUs (AMD EPYC).", "PBEsol single point with band energies (8 atoms, 512 k-points, bands at 78 k-points, spin-polarised): 15 s on 4 vCPUs (AMD EPYC).", "PBEsol DFPT Γ-point phonons, permittivity and Born charges with their ground state (8 atoms, 512 k-points, 1,024-point k-mesh for the field's response in a reduced basis, 3,584-point k-mesh for the sum of the electric susceptibility, spin-polarised): 5.8 min on 16 vCPUs (AMD EPYC).", "PBEsol single point with Berry-phase polarisation, 9 runs (8 atoms, 1,152 k-points, spin-polarised): 7 to 15 s each on 16 vCPUs (AMD EPYC), summing to 89 s.", "Together these used 3.5 vCPU-hours."]}}